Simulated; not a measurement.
{"formula": "EuRh2GeSi", "space_group": "I4mm", "property": "band gap", "method": {"name": "HSE06, without phonons or spin–orbit coupling", "program": "dft", "known_error": "In our tests HSE06 closed several narrow gaps, of up to 0.3 eV, and an optical one of 0.75 eV. A zero can also be false where the real crystal has a lower symmetry."}, "notes": ["The remaining notes are on the crystal's structure and ground state.", "r²SCAN puts Eu's filled 4f levels too high, which narrows the gap of a compound of divalent Eu or closes it, and its volume can be 5% too small. It also binds trivalent Eu too weakly, by about 0.6 eV for each Eu atom beyond its usual error, in our test against measurement.", "r²SCAN can choose the wrong magnetic order in a metal."], "caution": "The crystal's structure or ground state is in some doubt; see the notes after the results.", "values": {"band_gap_eV": 0.0}, "structure": {"cell": {"a": 4.123, "c": 10.42}, "sites": [["Eu", "2a", 0, 0, 0], ["Rh", "4b", 0, 0.5, 0.245], ["Ge", "2a", 0, 0, 0.3752], ["Si", "2a", 0, 0, 0.6334]], "relaxed_in": "r²SCAN", "starting_structure": "a calculated one from the Open Quantum Materials Database"}, "ground_state": {"method": "r²SCAN", "program": "dft", "energy_above_hull_meV_per_atom": 0, "band_gap_eV": 0.0, "magnetic_order": "ferromagnetic", "kind_of_order_is_decided_in_this_method": false}, "notes_on_the_results": {"notes": ["Neither spin has a gap at the Fermi level in HSE06.", "The remaining notes are on the crystal's structure and ground state.", "The magnetic order is undecided, since the lowest states are too close to rank with confidence."]}, "run_times": {"this_property": ["HSE06 single point with band energies, 2 runs (5 atoms, 243 k-points, bands at 5 k-points, spin-polarised): 31 to 44 s each on 16 vCPUs (Intel Xeon).", "PBEsol+U single point, 2 runs (5 atoms, 32 k-points, spin-polarised): 6 to 14 s each on 4 vCPUs (Intel Xeon).", "PBEsol+U search for the lowest filling of the orbitals (5 atoms, 32 k-points, spin-polarised, light settings): 10 s on 4 vCPUs (Intel Xeon).", "Together these used 22 vCPU-minutes."]}}